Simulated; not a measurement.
{"formula": "Mg3Zn4", "space_group": "P6_3/m", "property": "Bader charges", "method": {"name": "r²SCAN, with Bader's analysis of the density", "program": "our DFT code", "known_error": "In our tests on over 100 crystals, our DFT code's and VASP's mean charges of an element differed by 0.01 e in the median, and by about 0.3 e at most, in perchlorates, where our DFT code's match a calculation with all the electrons."}, "notes": ["Sites are numbered by element in the order of the structure's list, and are given only where an element's atoms differ by 0.05 e or more.", "A Bader charge is not an oxidation state: in a salt it's usually smaller, and in an alloy it also counts how the atoms share the space.", "Our own script averages the atoms' charges, and gives any maximum of the density on a bond between two like atoms of a non-metal or metalloid to those atoms.", "Electrons between the atoms, as in an electride, count as an atom's unless the density has a maximum there."], "values": {"mean_charges_e": {"Mg": 1.49, "Zn": -1.12}, "charges_of_unlike_sites_e": {"Zn1": -2.18, "Zn2": -0.76}, "mean_basin_volumes_Å3": {"Mg": 6.8, "Zn": 24.5}}, "structure": {"cell": {"a": 7.771, "c": 4.534}, "sites": [["Mg", "6h", 0.4561, 0.0964, 0.25], ["Zn", "2c", "1/3", "2/3", 0.25], ["Zn", "6h", 0.0511, 0.8254, 0.25]], "relaxed_in": "r²SCAN", "starting_structure": "a calculated one from the Open Quantum Materials Database"}, "ground_state": {"method": "r²SCAN", "program": "our DFT code", "energy_above_hull_meV_per_atom": 99, "magnetic_order": "none"}, "run_times": {"this_property": ["Our DFT code, r²SCAN single point with Bader charges (14 atoms, 539 k-points): 17 s on 16 vCPUs (Intel Xeon)."]}}